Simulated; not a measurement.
{"formula": "C20H18Cr", "space_group": "P2_1/c", "property": "Bader charges", "method": {"name": "r²SCAN+rVV10, with Bader's analysis of the density", "program": "our DFT code", "known_error": "In our tests on over 100 crystals, our DFT code's and VASP's mean charges of an element differed by 0.01 e in the median, and by about 0.3 e at most, in perchlorates, where our DFT code's match a calculation with all the electrons."}, "notes": ["Sites are numbered by element in the order of the structure's list, and are given only where an element's atoms differ by 0.05 e or more.", "A Bader charge is not an oxidation state: in a salt it's usually smaller, and in an alloy it also counts how the atoms share the space.", "Our own script averages the atoms' charges, and gives any maximum of the density on a bond between two like atoms of a non-metal or metalloid to those atoms.", "The remaining notes are on the crystal's structure and ground state.", "Without a U, the gap in r²SCAN+rVV10 of a compound with moments on an open d shell can be several times too narrow.", "r²SCAN+rVV10 can choose the wrong magnetic order, or give one to a crystal that really has none."], "values": {"mean_charges_e": {"Cr": 1.21, "C": -0.1, "H": 0.05}, "charges_of_unlike_sites_e": {"C1": -0.22, "C2": -0.13, "C3": -0.13, "C4": -0.22, "C5": -0.04, "C6": -0.13, "C7": -0.04, "C8": -0.05, "C9": 0.0, "C10": -0.05, "H1": 0.08, "H2": 0.06, "H3": 0.09, "H4": 0.04, "H5": 0.03, "H6": 0.04, "H7": 0.02, "H8": 0.02, "H9": 0.03}, "mean_basin_volumes_Å3": {"Cr": 13.8, "C": 11.2, "H": 7.0}}, "structure": {"cell": {"a": 8.591, "b": 7.642, "c": 11.533, "beta": 99.44}, "sites": [["Cr", "2a", 0, 0, 0], ["C", "4e", 0.0438, 0.2139, 0.4907], ["C", "4e", 0.0527, 0.6445, 0.6844], ["C", "4e", 0.095, 0.7371, 0.097], ["C", "4e", 0.1112, 0.0989, 0.8506], ["C", "4e", 0.1683, 0.5886, 0.7776], ["C", "4e", 0.1714, 0.1956, 0.9534], ["C", "4e", 0.2508, 0.675, 0.1073], ["C", "4e", 0.3202, 0.6537, 0.7859], ["C", "4e", 0.3371, 0.1944, 0.0174], ["C", "4e", 0.3612, 0.7287, 0.2022], ["H", "4e", 0.0534, 0.1329, 0.5683], ["H", "4e", 0.1386, 0.4954, 0.8413], ["H", "4e", 0.179, 0.0128, 0.8033], ["H", "4e", 0.2833, 0.5865, 0.0418], ["H", "4e", 0.3421, 0.2453, 0.1063], ["H", "4e", 0.3872, 0.0627, 0.0237], ["H", "4e", 0.4096, 0.6135, 0.8585], ["H", "4e", 0.4133, 0.2246, 0.472], ["H", "4e", 0.4809, 0.6787, 0.2126]], "relaxed_in": "r²SCAN+rVV10", "starting_structure": "a measured one from the Crystallography Open Database"}, "ground_state": {"method": "r²SCAN+rVV10", "program": "our DFT code", "energy_above_hull_meV_per_atom": 157, "magnetic_order": "antiferromagnetic"}, "notes_on_the_results": {"notes": ["The basins leave out 3% of the cell, where the density is under 0.001 electrons per bohr³.", "The remaining notes are on the crystal's structure and ground state.", "Its volume ends 5% smaller than in the measured structure from which it began. The calculation leaves out thermal and zero-point expansion."]}, "run_times": {"this_property": ["Our DFT code, r²SCAN+rVV10 single point with Bader charges (78 atoms, 60 k-points, spin-polarised): 75 s on 16 vCPUs (AMD EPYC)."]}}